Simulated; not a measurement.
{"formula": "Cu7Ag", "space_group": "P4/mmm", "property": "plasma frequency and Fermi velocity", "method": {"name": "r²SCAN", "program": "The DFT code and BoltzTraP2 26.3.1", "known_error": "In our tests on 28 metals, its plasma frequencies missed the measured ones by 13% in the median and were mostly too high, most of all in the magnets Fe and FeSn, at 1.7 and 2.6 times the measured."}, "notes": ["BoltzTraP2 interpolated the bands from 3276 irreducible k-points. The sums over the Fermi surface are at 300 K, without spin–orbit coupling. The plasma frequency is Drude's, unscreened. All electrons are taken to have one mean free path λ, which isn't calculated. Correlations that make electrons heavier are left out."], "values": {"plasma_frequency_eV": 8.5, "rms_fermi_velocity_1e5_m_per_s": 10.8, "resistivity_times_mean_free_path_1e-16_ohm_m2": 7.61, "lowest_plasma_frequency_eV": 8.39, "highest_plasma_frequency_eV": 8.55, "resistivity_times_mean_free_path_along_best_axis_1e-16_ohm_m2": 7.52, "resistivity_times_mean_free_path_along_worst_axis_1e-16_ohm_m2": 7.79}, "structure": {"cell": {"a": 5.216, "c": 3.587}, "sites": [["Cu", "1a", 0, 0, 0], ["Cu", "2f", 0, 0.5, 0], ["Cu", "4k", 0.24, 0.24, 0.5], ["Ag", "1c", 0.5, 0.5, 0]], "relaxed_in": "r²SCAN", "starting_structure": "a calculated one from the Open Quantum Materials Database"}, "ground_state": {"method": "r²SCAN", "program": "dft", "energy_above_hull_meV_per_atom": 58, "magnetic_order": "none"}, "notes_on_the_results": {"notes": ["The plasma frequency is 8.55 eV in the ab plane and 8.39 along c, with a root mean square of 8.50. On their own k-mesh, these sums have 0.29 states per eV and atom at the Fermi level.", "The resistivity times λ is 7.52 × 10⁻¹⁶ Ω m² in the ab plane and 7.79 along c, with a harmonic mean of 7.61.", "The remaining notes are on the crystal's structure and ground state.", "Another structure of this formula, one from OQMD in space group Pmmm, lies 7 meV per atom below the crystal."]}, "run_times": {"this_property": ["r²SCAN single point with band energies, 2 runs (8 atoms, 448 k-points): 15 s (bands at 90 k-points) and 19 s (bands at 210 k-points) on 4 vCPUs (AMD EPYC).", "r²SCAN single point with band energies, 11 runs (8 atoms, 448 k-points): from 9 s (bands at 320 k-points) to 17 s (bands at 819 k-points) on 16 vCPUs (AMD EPYC), summing to 2.3 min.", "BoltzTraP2, band interpolation and Boltzmann transport, 4 runs (8 atoms): from 10 s (7 bands, 90 irreducible k-points) to 16 s (8 bands, 1,296 irreducible k-points) on 4 vCPUs (AMD EPYC), summing to 51 s.", "BoltzTraP2, band interpolation and Boltzmann transport (8 atoms, 8 bands, 3,276 irreducible k-points): 63 s on 32 vCPUs (Intel Xeon).", "Together these used 76 vCPU-minutes."]}}